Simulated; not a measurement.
{"material": "amorphous Ge₃₆Te₄₂Se₂₂", "nominal_atomic_percent": {"Ge": 36.0, "Se": 22.0, "Te": 42.0}, "how_its_cells_were_made": "A learned potential (a NEP) cooled 6 melts of about 100 atoms (starting temperature 1200 K) at 0.7 K/ps, under 0.3 GPa, and another, PET-MAD, annealed them. VASP, in r²SCAN+rVV10 without spin, then relaxed each glass's atoms and volume at 0 K. The melts were cooled under a load, which was chosen to bring six trial glasses near their measured densities. So fast a quench leaves more disorder than a real glass has, and the composition may really crystallise or unmix.", "cell": "Number 6 of 6. One cell's values scatter about the glass's.", "atoms_in_the_cell": {"Ge": 36, "Se": 22, "Te": 42}, "structure": {"method": "A learned potential's quench, last relaxed in r²SCAN+rVV10 by our DFT code.", "cubic_cell_side_angstrom": 14.642, "positions_angstrom": {"Ge": [[7.17, 3.69, 11.54], [5.74, 2.42, 0.72], [13.1, 10.04, 5.11], [12.12, 4.76, 14.61], [4.59, 9.09, 13.93], [1.1, 6.46, 0.48], [4.48, 5.4, 13.64], [3.68, 13.15, 8.12], [13.47, 0.62, 14.49], [1.94, 11.39, 5.14], [1.83, 13.47, 12.7], [11.93, 13.43, 3.64], [7.11, 12.65, 7.04], [7.91, 6.4, 6.34], [4.4, 6.06, 7.04], [8.85, 0.28, 12.55], [12.21, 4.79, 10.97], [10.7, 6.79, 2.74], [9.55, 1.92, 14.44], [2.18, 9.39, 8.3], [11.08, 13.83, 6.74], [5.79, 9.31, 7.07], [11.13, 11.72, 12.4], [12.1, 8.67, 13.65], [9.44, 10.13, 6.22], [13.14, 7.43, 2.72], [14.44, 2.64, 12.43], [6.7, 6.11, 0.24], [7.92, 10.54, 13.08], [13.07, 2.33, 7.48], [1.52, 1.48, 9.37], [10.39, 3.29, 6.3], [3.77, 14.27, 1.42], [7.83, 13.27, 1.2], [3.58, 4.8, 2.41], [1.58, 13.13, 2.06]], "Se": [[1.96, 10.9, 2.84], [3.79, 11.25, 14.26], [10.89, 13.95, 11.65], [11.85, 10.93, 3.34], [2.84, 4.02, 0.25], [8.17, 3.92, 13.66], [4.49, 1.45, 2.72], [12.46, 2.65, 5.21], [0.43, 1.11, 7.26], [11.74, 9.06, 6.79], [10.63, 6.84, 0.3], [6.03, 4.6, 2.16], [14.42, 8.13, 4.59], [8.17, 5.27, 9.97], [14.41, 11.84, 6.01], [2.76, 9.33, 5.97], [5.67, 7.3, 5.38], [4.79, 4.12, 11.62], [5.65, 12.03, 8.86], [12.09, 2.53, 11.57], [7.83, 1.18, 1.48], [9.58, 10.2, 11.41]], "Te": [[5.75, 8.48, 1.53], [9.35, 14.39, 4.79], [6.13, 4.32, 7.72], [10.37, 4.11, 2.8], [14.19, 8.85, 0.77], [10.18, 6.34, 11.2], [4.01, 0.83, 9.24], [3.56, 0.52, 13.58], [2.84, 7.41, 12.94], [1.59, 11.94, 9.05], [0.05, 12.75, 14.57], [7.0, 13.07, 13.16], [13.54, 10.94, 11.86], [3.9, 7.58, 9.17], [2.73, 7.22, 2.54], [8.38, 3.66, 4.63], [0.11, 14.61, 11.05], [2.92, 3.37, 4.51], [14.61, 14.4, 3.75], [7.0, 0.45, 6.21], [10.92, 5.68, 7.17], [5.48, 12.53, 2.28], [0.3, 1.69, 1.8], [12.71, 10.09, 9.18], [2.05, 5.42, 6.12], [13.38, 4.84, 8.48], [8.25, 8.58, 8.15], [9.42, 12.28, 8.25], [3.48, 13.46, 5.56], [10.68, 1.51, 8.35], [13.86, 4.98, 2.17], [6.2, 9.01, 11.9], [11.13, 11.01, 0.22], [1.24, 3.86, 10.29], [2.95, 11.34, 11.71], [7.55, 1.33, 10.5], [8.83, 8.06, 3.93], [0.07, 8.21, 9.27], [11.36, 14.54, 1.27], [6.72, 10.96, 5.09], [13.93, 5.8, 12.69], [8.34, 9.72, 0.89]]}}, "density": {"method": "The volume that VASP's r²SCAN+rVV10 gave after the learned potential's quench.", "known_error": "It was about 4% under the measured density in 32 chalcogenide glasses and films.", "g_per_cm3": 5.14}, "thermal_conductivity": {"method": "Calculated by the harmonic theory of Allen and Feldman, in r²SCAN+rVV10 without spin, by our plane-wave PAW DFT code. That relaxed the cell's atoms again at its volume, to 0.003 eV/Å, and found its force constants by perturbation theory, at 300 eV and Γ. They were interpolated to 4×4×4 wavevectors, with the long-ranged forces of the Born charges. A mode's diffusivity sums its couplings to the others by the heat flux, and we gave that sum's delta function a Gaussian's standard deviation of 0.34 meV, which is four spacings of the lower half of the modes. The modes have Bose–Einstein statistics, and the structure is frozen at every temperature. Anharmonicity, the long free paths of sound waves, any electrons' heat and a film's interfaces are left out.", "known_error": "It usually reads low, and it failed its check on changes. For about 35 chalcogenide glasses and films at room temperature, it gave a median of about 0.75 of the measured value, and 0.6 to 1.15 for eight in ten. Most bulk selenides read about 0.7, as did Ge₂Sb₂Te₅, the best-measured film, while one laboratory's films and two Te-rich glasses mostly read high. It followed the changes among bulk Ge–Ga–Se glasses, but among like tellurides it did worse than assuming none. Other temperatures are unchecked, and many such glasses soften or crystallise below 600 K.", "at_300_k_w_per_m_k": 0.137, "along_x_y_and_z_at_300_k_w_per_m_k": [0.147, 0.143, 0.12], "by_temperature_w_per_m_k": {"100 K": 0.127, "150 K": 0.133, "200 K": 0.135, "250 K": 0.136, "300 K": 0.137, "400 K": 0.137, "500 K": 0.138, "600 K": 0.138}}, "dielectric_response": {"method": "Perturbation theory in r²SCAN+rVV10 by our DFT code, on one shifted k-point, with the ions' part from the harmonic modes at Γ. One soft mode can dominate that part in a cell.", "known_error": "These weren't checked against measurements, and defect levels in a quenched cell's gap can inflate them. In 99 chalcogenide cells the electronic constant was a median 6% above that of a method in VASP, and the static one 9%. In this cell, the program warned that the k-points may be too few for this response.", "electronic_dielectric_constant": 13.1, "static_dielectric_constant": 25.0, "mean_born_charges_e": {"Ge": 2.2, "Se": -1.81, "Te": -0.94}}, "run_times": ["r²SCAN+rVV10 relaxation, perturbation theory with a field and Allen–Feldman sums in our DFT code (100 atoms): 1,153 s on 16 vCPUs (AMD EPYC)."]}